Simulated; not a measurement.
{"formula": "Nb6NiAs2", "space_group": "P-62m", "property": "Bader charges", "method": {"name": "r²SCAN, with Bader's analysis of the density", "program": "our DFT code", "known_error": "In our tests on over 100 crystals, our DFT code's and VASP's mean charges of an element differed by 0.01 e in the median, and by about 0.3 e at most, in perchlorates, where our DFT code's match a calculation with all the electrons."}, "notes": ["Sites are numbered by element in the order of the structure's list, and are given only where an element's atoms differ by 0.05 e or more.", "A Bader charge is not an oxidation state: in a salt it's usually smaller, and in an alloy it also counts how the atoms share the space.", "Our own script averages the atoms' charges, and gives any maximum of the density on a bond between two like atoms of a non-metal or metalloid to those atoms.", "Electrons between the atoms, as in an electride, count as an atom's unless the density has a maximum there."], "values": {"mean_charges_e": {"Nb": 0.73, "Ni": -1.39, "As": -1.49}, "charges_of_unlike_sites_e": {"Nb1": 0.76, "Nb2": 0.69}, "mean_basin_volumes_Å3": {"Nb": 15.8, "Ni": 15.0, "As": 20.0}}, "structure": {"cell": {"a": 7.01, "c": 3.511}, "sites": [["Nb", "3f", 0.4112, 0, 0], ["Nb", "3g", 0.7516, 0, 0.5], ["Ni", "1a", 0, 0, 0], ["As", "2d", "1/3", "2/3", 0.5]], "relaxed_in": "r²SCAN", "starting_structure": "a calculated one from the Alexandria database"}, "ground_state": {"method": "r²SCAN", "program": "our DFT code", "energy_above_hull_meV_per_atom": 64, "magnetic_order": "none"}, "run_times": {"this_property": ["Our DFT code, r²SCAN single point with Bader charges (9 atoms, 686 k-points): 55 s on 4 vCPUs (Intel Xeon)."]}}